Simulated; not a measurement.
{"formula": "In4AsP3", "space_group": "Amm2", "property": "piezoelectric response", "method": {"name": "r²SCAN+rVV10, from the Berry phases and stresses of strained cells, the Born charges and the vibrations at Γ, at 0 K, with the response to a field in r²SCAN", "program": "dft", "known_error": "In our tests of r²SCAN on three crystals like wurtzite, d₃₃ was 2 to 20% from the measured one, and a soft crystal's coefficients, or those whose electrons' and atoms' parts largely cancel, can be much further off."}, "notes": ["The coefficients are the independent ones of one domain, in Voigt's notation, with x along a and y in the plane of a and b. e is for a held strain, and d for a free crystal."], "caution": "Some of these results are doubtful; see the notes after them.", "structure": {"cell": {"a": 4.196, "b": 8.392, "c": 11.87}, "sites": [["In", "2a", 0, 0, 0], ["In", "2a", 0, 0, 0.4954], ["In", "4e", 0.5, 0.2456, 0.2437], ["As", "2b", 0.5, 0, 0.8704], ["P", "2b", 0.5, 0, 0.371], ["P", "4d", 0, 0.2493, 0.6208]], "relaxed_in": "r²SCAN+rVV10", "starting_structure": "a calculated one from the Materials Project"}, "values": {"largest_longitudinal_e_C_per_m2": 0.01, "largest_longitudinal_d_pC_per_N": 0.1, "largest_shear_d_pC_per_N": 0.2, "size_of_hydrostatic_d_pC_per_N": 0.0, "largest_longitudinal_g_mV_m_per_N": 1.1, "largest_thickness_coupling_k2_percent": 0.0, "largest_shear_thickness_coupling_k2_percent": 0.0, "largest_clamped_film_e31f_C_per_m2": 0.01, "largest_harvesting_figure_GPa": 0.0, "e_C_per_m2": {"e15": -0.01, "e24": 0.01, "e31": -0.01, "e32": 0.01, "e33": 0.0}, "d_pC_per_N": {"d15": -0.2, "d24": 0.2, "d31": -0.1, "d32": 0.1, "d33": 0.0}, "elastic_constants_GPa": {"C11": 119, "C12": 31.2, "C13": 54.0, "C22": 119, "C23": 54.2, "C33": 95.7, "C44": 43.6, "C55": 43.5, "C66": 20.8}}, "ground_state": {"method": "r²SCAN+rVV10", "program": "dft", "energy_above_hull_meV_per_atom": 4, "magnetic_order": "none"}, "notes_on_the_results": {"notes": ["The longitudinal e is largest in size along (x, y, z) = (0.00, 0.80, 0.60), at +0.01 C/m². Of that, −0.91 comes from the electrons with the atoms held, and +0.92 from the atoms' shifts.", "A plate's most nearly longitudinal thickness vibration has a coupling k² of under 0.1%, however the plate is cut. A shear thickness vibration's k² is under 0.1% in any cut.", "In a film that its substrate holds in the plane, the transverse coefficient e₃₁,f, which is the charge on its faces for a stretch in the plane, is up to 0.01 C/m² in size, with the film's normal along c. The harvesting figure e₃₁,f²/ε is under 0.1 GPa.", "In size, the largest longitudinal d is 0.1 pC/N, along (x, y, z) = (0.00, 0.80, 0.60). The largest voltage coefficient g of a plate with electrodes on its faces, which is d over the free crystal's permittivity, both along its normal, is 1.1 mV m/N, along (x, y, z) = (0.00, 0.80, 0.60). The largest shear coefficient of any cut is 0.2 pC/N in size, with the field along b, and the shear in a plane that contains the field. The hydrostatic coefficient, which is the polarisation that an equal pressure on all sides gives, is 0.0 pC/N in size. For a field along the polar axis, in whichever sense gives the larger result, the least of the three principal strain coefficients is −0.1 pC/N. That is no further from zero than its error of 0.8 pC/N, so its sign isn't settled.", "No total e here reaches 0.1 C/m², and two programs' values can differ by 0.02 C/m², so e and the figures that follow from it are rough.", "The remaining notes are on the crystal's structure and ground state.", "At its size, the gap in r²SCAN+rVV10 is typically 20 to 40% too narrow, by our tests, and can be under half the real one."]}, "run_times": {"this_property": ["r²SCAN+rVV10 finite-difference Γ-point phonons with their ground state (8 atoms, 225 k-points): 3.6 min on 16 vCPUs (AMD EPYC).", "r²SCAN DFPT permittivity and Born charges with their ground state (8 atoms, 225 k-points, 768-point k-mesh for the field's response in a reduced basis): 1.8 min on 16 vCPUs (AMD EPYC).", "r²SCAN+rVV10 single point with Berry-phase polarisation, 7 runs (8 atoms, 539 k-points): 40 to 81 s each on 16 vCPUs, summing to 6.2 min.", "Together these used 3.1 vCPU-hours."]}}